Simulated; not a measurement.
{"formula": "V4MoSe9S", "space_group": "R3m", "property": "band gap", "method": {"name": "HSE06, without phonons or spin–orbit coupling", "program": "dft", "known_error": "In our tests HSE06 left no gap in two magnets that are measured to have one of about 1 eV or more."}, "notes": ["The calculation keeps the crystal's symmetry, so it could miss a gap that needs orbitals or charges to order, or atoms to pair.", "The remaining notes are on the crystal's structure and ground state.", "r²SCAN+rVV10 can give a metal moments that are too large, or that the real one lacks, and can choose the wrong order."], "caution": "The crystal's structure or ground state is in some doubt; see the notes after the results.", "values": {"band_gap_eV": 0.0}, "structure": {"cell": {"a": 3.313, "c": 95.708}, "sites": [["V", "3a", 0, 0, 0], ["V", "3a", 0, 0, 0.1993], ["V", "3a", 0, 0, 0.4004], ["V", "3a", 0, 0, 0.5996], ["Mo", "3a", 0, 0, 0.7983], ["Se", "3a", 0, 0, 0.0505], ["Se", "3a", 0, 0, 0.0836], ["Se", "3a", 0, 0, 0.2497], ["Se", "3a", 0, 0, 0.2829], ["Se", "3a", 0, 0, 0.4824], ["Se", "3a", 0, 0, 0.6501], ["Se", "3a", 0, 0, 0.6833], ["Se", "3a", 0, 0, 0.8494], ["Se", "3a", 0, 0, 0.8825], ["S", "3a", 0, 0, 0.4494]], "relaxed_in": "r²SCAN+rVV10", "starting_structure": "a calculated one, made by putting other elements into a structure from the Materials Project or the Crystallography Open Database and relaxing it with the learned potential PET-OMat"}, "ground_state": {"method": "r²SCAN+rVV10", "program": "dft", "energy_above_hull_meV_per_atom": 12, "band_gap_eV": 0.0, "magnetic_order": "ferrimagnetic", "kind_of_order_is_decided_in_this_method": false}, "notes_on_the_results": {"notes": ["The bands touch, cross or nearly do, so any gap is under 0.05 eV.", "The band edges aren't followed once the gap has closed, so how far the bands overlap or have crossed is unknown.", "It isn't counted as a half-metal in HSE06: the spin of the negative moments has a gap of 0.19 eV, but the Fermi level lies at or beyond its lower edge.", "The remaining notes are on the crystal's structure and ground state.", "The magnetic order is undecided, since the lowest states are too close to rank with confidence. Its opposed V moments are equal, as in an antiferromagnet, and it counts as ferrimagnetic only because no symmetry relates their sites.", "The ground state's bands, in r²SCAN+rVV10, touch or overlap only slightly, and that functional can close a real gap."]}, "run_times": {"this_property": ["HSE06 single point with band energies (15 atoms, 64 k-points, bands at 6 k-points, spin-polarised): 2.5 min on 16 vCPUs (AMD EPYC).", "HSE06 single point with band energies (15 atoms, 64 k-points, bands at 6 k-points, spin-polarised): 3.6 min on 32 vCPUs (Intel Xeon).", "PBEsol+U single point (15 atoms, 25 k-points, spin-polarised): 2.5 min on 4 vCPUs (Intel Xeon).", "PBEsol+U search for the lowest filling of the orbitals (15 atoms, 25 k-points, spin-polarised, light settings): 11 min on 4 vCPUs (AMD EPYC).", "PBEsol+U single point (15 atoms, 25 k-points, spin-polarised): 2.7 min on 4 vCPUs (Intel Xeon).", "Together these used 3.7 vCPU-hours."]}}